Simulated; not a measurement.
{"formula": "CaS", "space_group": "Fm-3m", "property": "relaxed structure and ground state", "method": {"name": "r²SCAN+D3", "program": "dft", "in_general": "The crystal is relaxed with density functional theory in a plane-wave PAW code, using r²SCAN+D3, with spin. That is r²SCAN, a meta-GGA functional, with the D3(BJ) correction for dispersion forces. DFT starts from a learned potential's guess (PET-MAD or PET-OMat) where that lies near the starting structure, and from the starting structure too where the guess goes far. A few collinear magnetic orders are tried wherever a moment survives, and the relaxation keeps the starting symmetry unless such an order lowers it. All this is at 0 K, for perfectly ordered crystals, without zero-point energy, spin–orbit coupling or a Hubbard U. D3 adds an attraction between pairs of atoms, whose strength goes by their elements and their numbers of neighbours. It is used with Becke–Johnson damping and without its three-body term. D4 has one, but its pair terms differ too, since they depend on charges and have other fitted numbers. In the binding between layers, chains or molecules, that difference outweighed the triples in about half of 38 crystals that we compared. For some elements the pairs' strength can change abruptly with the number of neighbours, which put steps of up to 75 meV per atom in the energies of their measured crystals as we scaled the cells. Such steps turned up with Cr, Mn, Fe, Co, Ni, Ge, Mo, Tc, Ru, Pd, In, Sn, W, Re, Tl and Pb, though seldom with some of them."}, "values": {"volume_Å3_per_atom": 22.68, "density_g_per_cm3": 2.64, "formation_energy_eV_per_atom": -2.514, "band_gap_eV": 2.76, "least_direct_gap_eV": 3.6, "magnetic_order": "none"}, "structure": {"cell": {"a": 5.661}, "sites": [["Ca", "4a", 0, 0, 0], ["S", "4b", 0.5, 0.5, 0.5]], "relaxed_in": "r²SCAN+D3", "starting_structure": "a measured one from the Crystallography Open Database", "before_relaxation": {"space_group": "Fm-3m", "cell": {"a": 5.69}, "sites": [["Ca", "4a", 0, 0, 0], ["S", "4b", 0.5, 0.5, 0.5]]}}, "measured": ["Measured at an unlisted temperature: a = 5.690 Å (Wyckoff, Crystal Structures, volume 1, 1963; COD 9008606). The relaxed volume is 1.5% smaller."], "notes_on_the_results": {"notes": ["Relaxed CaS: space group Fm-3m, 2 atoms in the primitive cell, 22.68 Å³ per atom, 2.64 g/cm³", "Neighbours: Ca has 6 S at 2.83 Å [CaS₆ octahedron]. S has 6 Ca at 2.83 Å.", "Formation energy: −2.514 eV per atom, from fcc Ca (space group Fm-3m) and orthorhombic S₈ (space group Fddd).", "Magnetism: no moments survive from a start with parallel spins.", "Band gap (r²SCAN+D3): 2.76 eV, indirect, from Γ to X. The least direct gap is 3.60 eV, at X."]}, "run_times": {"this_calculation": ["r²SCAN+D3 single point, 2 runs (2 atoms): 1 s (9×9×9 k-mesh) and 2 s (6×6×6 k-mesh, spin-polarised) on 4 vCPUs (AMD EPYC).", "r²SCAN+D3 relaxation (2 atoms, 6×6×6 k-mesh, 5 steps): 3 s on 4 vCPUs (AMD EPYC).", "r²SCAN+D3 single point with band energies, 2 runs (2 atoms, 6×6×6 k-mesh): 1 s (bands at 52 k-points) and 1 s (bands at 5 k-points) on 4 vCPUs (AMD EPYC).", "s-dftd3, D3 dispersion energies at several volumes (2 atoms): 2 s on 4 vCPUs (AMD EPYC).", "Together these used 40 vCPU-seconds."]}}